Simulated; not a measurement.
{"formula": "RhPdCu", "space_group": "P4/nmm", "property": "Bader charges", "method": {"name": "r²SCAN, with Bader's analysis of the density", "program": "our DFT code", "known_error": "In our tests on over 100 crystals, our DFT code's and VASP's mean charges of an element differed by 0.01 e in the median, and by about 0.3 e at most, in perchlorates, where our DFT code's match a calculation with all the electrons."}, "notes": ["A Bader charge is not an oxidation state: in a salt it's usually smaller, and in an alloy it also counts how the atoms share the space.", "Our own script averages the atoms' charges, and gives any maximum of the density on a bond between two like atoms of a non-metal or metalloid to those atoms.", "Electrons between the atoms, as in an electride, count as an atom's unless the density has a maximum there."], "structure": {"origin_choice": 2, "cell": {"a": 2.711, "c": 10.984}, "sites": [["Rh", "2c", 0.25, 0.25, 0.0819], ["Pd", "2c", 0.25, 0.25, 0.4071], ["Cu", "2c", 0.25, 0.25, 0.7552]], "relaxed_in": "r²SCAN", "starting_structure": "a calculated one from the Alexandria database"}, "values": {"mean_charges_e": {"Rh": -0.08, "Pd": -0.14, "Cu": 0.22}, "mean_basin_volumes_Å3": {"Rh": 14.3, "Pd": 15.1, "Cu": 10.9}}, "ground_state": {"method": "r²SCAN", "program": "our DFT code", "energy_above_hull_meV_per_atom": 77, "magnetic_order": "none"}, "run_times": {"this_property": ["Our DFT code, r²SCAN single point with Bader charges (6 atoms, 1,014 k-points): 13 s on 4 vCPUs (AMD EPYC)."]}}